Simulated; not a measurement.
{"formula": "BiAsO3", "space_group": "P2_1/c", "property": "dielectric response", "method": {"name": "r²SCAN perturbation theory for the field, and r²SCAN+rVV10 finite displacements for the vibrations, at 0 K", "program": "dft", "known_error": "In our tests of r²SCAN on salts of Pb or Bi, without spin–orbit coupling, the static permittivity was typically 17% from the measured one and up to 68% (12 crystals), and no electronic permittivity under 10 was compared with a measurement."}, "notes": ["The indices and the reflectance, at normal incidence, hold well below the gap and above the vibrations, and the polarisability is by Clausius and Mossotti's relation. A single permittivity is a mean over directions, and the single index and the reflectance follow from the mean electronic permittivity. The principal indices are listed lowest first, and the birefringence is their spread.", "Tensors have x along a and y in the plane of a and b, and a Born tensor is that of the atom at its site's listed position, with a row for each direction of the field. An element's sites are numbered in the structure's order.", "The listed frequencies are harmonic, at Γ and transverse, with each degenerate set given once. Stability away from Γ wasn't calculated.", "The remaining notes are on the crystal's structure and ground state.", "Without spin–orbit coupling, a wide gap in r²SCAN+rVV10 of an oxide of Bi is typically within about 10% of the measured edge of absorption.", "With spin–orbit coupling a gap in r²SCAN+rVV10 is usually too narrow, so it needn't be nearer the real one than the gap without."], "structure": {"cell": {"a": 4.479, "b": 12.333, "c": 6.717, "beta": 126.4}, "sites": [["Bi", "4e", 0.195, 0.1465, 0.1725], ["As", "4e", 0.2698, 0.0793, 0.727], ["O", "4e", 0.0474, 0.5736, 0.6963], ["O", "4e", 0.0908, 0.1907, 0.5185], ["O", "4e", 0.3999, 0.6504, 0.494]], "relaxed_in": "r²SCAN+rVV10", "starting_structure": "a calculated one from the Alexandria database"}, "values": {"static_permittivity": 18.9, "electronic_permittivity": 5.11, "ionic_permittivity": 13.7, "refractive_index": 2.26, "principal_refractive_indices": [2.198, 2.288, 2.293], "birefringence": 0.094, "reflectance_below_the_gap": 0.149, "electronic_polarisability_Å3_per_formula_unit": 10.3, "static_permittivity_tensor": [[21.1, 0, -3.7], [0, 23.1, 0], [-3.7, 0, 12.4]], "electronic_permittivity_tensor": [[5.22, 0, -0.12], [0, 5.23, 0], [-0.12, 0, 4.87]], "born_charges_e": [{"site": "Bi", "mean": 4.45, "tensor": [[4.83, -0.04, -0.45], [-0.01, 4.63, 0.24], [-0.06, 0.29, 3.89]]}, {"site": "As", "mean": 2.77, "tensor": [[2.86, 0.71, 0.02], [0.43, 2.49, -0.55], [-0.65, -0.41, 2.97]]}, {"site": "O1", "mean": -2.43, "tensor": [[-3.23, -0.07, 0.94], [0.34, -1.84, 0.53], [0.72, 0.34, -2.22]]}, {"site": "O2", "mean": -2.44, "tensor": [[-1.38, 0.09, 0.47], [0.27, -3.75, -0.12], [0.37, 0.77, -2.19]]}, {"site": "O3", "mean": -2.35, "tensor": [[-3.08, 0.41, -0.98], [0.13, -1.53, 0.19], [-0.37, 0.51, -2.45]]}], "infrared_active_frequencies_cm-1": [38, 56, 69, 127, 129, 137, 144, 155, 161, 164, 192, 277, 278, 317, 320, 352, 359, 429, 449, 469, 476, 597, 597, 617, 627, 710, 729], "permittivity_that_each_adds": [2.22, 0.03, 0.67, 1.45, 3.34, 0.83, 0.04, 0.3, 0.52, 0.18, 0.38, 0.0, 0.33, 0.27, 0.02, 0.17, 0.65, 0.03, 0.38, 0.85, 0.0, 0.48, 0.13, 0.19, 0.17, 0.07, 0.05], "other_optical_frequencies_cm-1": [45, 50, 66, 69, 73, 79, 113, 124, 147, 159, 163, 170, 180, 185, 254, 272, 305, 324, 352, 367, 439, 465, 470, 489, 599, 612, 613, 673, 725, 739], "highest_polar_longitudinal_frequency_cm-1": 751}, "ground_state": {"method": "r²SCAN+rVV10", "program": "dft", "energy_above_hull_meV_per_atom": 0, "magnetic_order": "none"}, "notes_on_the_results": {"notes": ["Light that passes straight through the layers has indices of 2.198 and 2.293, which differ by 0.094.", "For a field straight across the layers the static permittivity is 23.1. Of the 13.7 that the ions add to the mean permittivity, 3.34 comes from the vibration at 129 cm⁻¹ (kinetic energy 39% As, 36% Bi and 26% O), 2.22 from that at 38 cm⁻¹ (57% Bi, 25% As and 18% O) and 1.45 from that at 127 cm⁻¹ (45% Bi, 38% O and 17% As). The polar vibrations' mean frequency, weighted by what each adds and taken over inverse squares, is 81 cm⁻¹.", "The lowest optical vibration's kinetic energy is 57% Bi, 25% As and 18% O, and the highest one's 89% O and 10% As.", "The structure's symmetry forbids piezoelectricity."]}, "run_times": {"this_property": ["r²SCAN+rVV10 finite-difference Γ-point phonons with their ground state (20 atoms, 30 k-points): 2.1 min on 16 vCPUs (Intel Xeon).", "r²SCAN DFPT permittivity and Born charges with their ground state (20 atoms, 30 k-points, further k-points of its own for the field's response): 19 s on 16 vCPUs (AMD EPYC).", "Together these used 38 vCPU-minutes."]}}